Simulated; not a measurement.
{"formula": "Y2Ni3PtAs4", "space_group": "P-4m2", "property": "plasma frequency and Fermi velocity", "method": {"name": "r²SCAN", "program": "The DFT code and BoltzTraP2 26.3.1", "known_error": "In our tests on 28 metals, its plasma frequencies missed the measured ones by 13% in the median and were mostly too high, most of all in the magnets Fe and FeSn, at 1.7 and 2.6 times the measured."}, "notes": ["BoltzTraP2 interpolated the bands from 780 irreducible k-points. The sums over the Fermi surface are at 300 K, without spin–orbit coupling. The plasma frequency is Drude's, unscreened. All electrons are taken to have one mean free path λ, which isn't calculated. Correlations that make electrons heavier are left out."], "structure": {"cell": {"a": 4.209, "c": 9.374}, "sites": [["Y", "2g", 0, 0.5, 0.2539], ["Ni", "1a", 0, 0, 0], ["Ni", "2g", 0, 0.5, 0.6138], ["Pt", "1b", 0.5, 0.5, 0], ["As", "1c", 0.5, 0.5, 0.5], ["As", "1d", 0, 0, 0.5], ["As", "2g", 0, 0.5, 0.8589]], "relaxed_in": "r²SCAN", "starting_structure": "a calculated one from the Alexandria database"}, "values": {"plasma_frequency_eV": 3.96, "rms_fermi_velocity_1e5_m_per_s": 5.25, "resistivity_times_mean_free_path_1e-16_ohm_m2": 17.6, "lowest_plasma_frequency_eV": 3.34, "highest_plasma_frequency_eV": 4.24, "resistivity_times_mean_free_path_along_best_axis_1e-16_ohm_m2": 14.9, "resistivity_times_mean_free_path_along_worst_axis_1e-16_ohm_m2": 27.6}, "ground_state": {"method": "r²SCAN", "program": "dft", "energy_above_hull_meV_per_atom": 92, "magnetic_order": "none"}, "notes_on_the_results": {"notes": ["The plasma frequency is 4.24 eV in the ab plane and 3.34 along c, with a root mean square of 3.96. On their own k-mesh, these sums have 0.36 states per eV and atom at the Fermi level.", "The resistivity times λ is 14.9 × 10⁻¹⁶ Ω m² in the ab plane and 27.6 along c, with a harmonic mean of 17.6."]}, "run_times": {"this_property": ["r²SCAN single point with band energies (10 atoms, 294 k-points, bands at 56 k-points): 37 s on 4 vCPUs (Intel Xeon).", "r²SCAN single point with band energies, 6 runs (10 atoms, 294 k-points): from 17 s (bands at 312 k-points) to 75 s (bands at 780 k-points) on 16 vCPUs, summing to 3.8 min.", "BoltzTraP2, band interpolation and Boltzmann transport, 4 runs (10 atoms, 6 bands): from 5 s (56 irreducible k-points) to 13 s (780 irreducible k-points) on 4 vCPUs (Intel Xeon), summing to 29 s.", "Together these used 65 vCPU-minutes."]}}